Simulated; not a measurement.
{"formula": "CaMg2Bi2", "space_group": "P-3m1", "property": "relaxed structure and ground state", "method": {"name": "r²SCANh", "program": "dft", "in_general": "The crystal is relaxed with density functional theory in a plane-wave PAW code, using r²SCANh, a hybrid of r²SCAN with a tenth of exact exchange, with spin. DFT starts from a learned potential's guess (PET-MAD or PET-OMat) where that lies near the starting structure, and from the starting structure too where the guess goes far. A few collinear magnetic orders are tried wherever a moment survives, and the relaxation keeps the starting symmetry unless such an order lowers it. All this is at 0 K, for perfectly ordered crystals, without zero-point energy, spin–orbit coupling, a Hubbard U or long-range dispersion forces. Here r²SCAN relaxes each crystal first and searches its magnetic orders. r²SCANh then relaxes it again on a coarser k-mesh, and its energy is corrected to the usual mesh by the change that r²SCAN shows between the two. That leaves an error of about 2 meV per atom in an insulator, and up to 20 in a metal. Where both functionals give a crystal no moments and a gap of over 0.15 eV, and r²SCAN shows that the coarser mesh displaces its structure, that is corrected in the same way.", "caveats": ["Spin–orbit coupling, which is left out, may narrow or close this gap. In our tests on 266 insulators with bismuth, pooled over methods from PBE and r²SCAN to hybrids and G₀W₀, it took 0.45 eV off the gap in the median, and up to 1.7."]}, "values": {"volume_Å3_per_atom": 30.04, "density_g_per_cm3": 5.6, "formation_energy_eV_per_atom": -0.744, "band_gap_eV": 1.48, "least_direct_gap_eV": 1.48, "magnetic_order": "none"}, "structure": {"cell": {"a": 4.746, "c": 7.702}, "sites": [["Ca", "1a", 0, 0, 0], ["Mg", "2d", "1/3", "2/3", 0.3716], ["Bi", "2d", "1/3", "2/3", 0.7573]], "relaxed_in": "r²SCANh", "starting_structure": "a measured one from the Crystallography Open Database", "before_relaxation": {"space_group": "P-3m1", "cell": {"a": 4.724, "c": 7.651}, "sites": [["Ca", "1a", 0, 0, 0], ["Mg", "2d", "1/3", "2/3", 0.3699], ["Bi", "2d", "1/3", "2/3", 0.7587]]}}, "measured": ["Measured at 173 K: a = 4.724 Å and c = 7.651 Å (May et al., Inorganic Chemistry, 2011; COD 4326718). The relaxed volume is 1.6% larger. In the measured cell, the relaxed fractional coordinates put every atom within 0.02 Å of its measured place."], "notes_on_the_results": {"notes": ["Relaxed CaMg₂Bi₂: space group P-3m1, 5 atoms in the primitive cell, 30.04 Å³ per atom, 5.60 g/cm³", "Neighbours: Ca has 6 Bi at 3.32 Å [octahedron]. Mg has 4 Bi (3 at 2.91 and 1 at 2.97 Å) and 3 Mg at 3.38 Å. Bi has 4 Mg (3 at 2.91 and 1 at 2.97 Å) and 3 Ca at 3.32 Å. The shortest Ca–Mg distance is 3.96 Å.", "Formation energy: −0.744 eV per atom, from fcc Ca (space group Fm-3m), hcp Mg (space group P6_3/mmc) and rhombohedral Bi (space group R-3m).", "Magnetism: no moments.", "r²SCAN had relaxed the crystal to 30.12 Å³ per atom.", "Band gap (r²SCANh): 1.48 eV, direct, at Γ. Spin–orbit coupling, which is left out, may narrow or close this gap. In our tests on 266 insulators with bismuth, pooled over methods from PBE and r²SCAN to hybrids and G₀W₀, it took 0.45 eV off the gap in the median, and up to 1.7. On this structure r²SCAN's gap is 1.11 eV, from Γ to M, and its least direct gap is 1.15 eV."]}, "run_times": {"this_calculation": ["r²SCAN single point, 4 runs (5 atoms): from 5 s (75 k-points, spin-polarised) to 13 s (288 k-points) on 4 vCPUs (Intel Xeon), summing to 32 s.", "r²SCAN relaxation (5 atoms, 75 k-points, 4 steps): 6 s on 4 vCPUs (Intel Xeon).", "r²SCANh relaxation (5 atoms, 36 k-points, 3 steps): 11 s on 16 vCPUs (Intel Xeon).", "r²SCAN single point with band energies, 2 runs (5 atoms, 75 k-points): 5 s (bands at 25 k-points) and 8 s (bands at 68 k-points) on 4 vCPUs (Intel Xeon).", "r²SCANh single point (5 atoms, 144 k-points): 31 s on 16 vCPUs (Intel Xeon).", "Together these used 15 vCPU-minutes."]}}